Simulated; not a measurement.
{"formula": "Sc6WBi2", "space_group": "P-62m", "property": "plasma frequency and Fermi velocity", "method": {"name": "r²SCAN", "program": "The DFT code and BoltzTraP2 26.3.1", "known_error": "In our tests on 28 metals, its plasma frequencies missed the measured ones by 13% in the median and were mostly too high, most of all in the magnets Fe and FeSn, at 1.7 and 2.6 times the measured."}, "notes": ["BoltzTraP2 interpolated the bands from 228 irreducible k-points. The sums over the Fermi surface are at 300 K, without spin–orbit coupling. The plasma frequency is Drude's, unscreened. All electrons are taken to have one mean free path λ, which isn't calculated. Correlations that make electrons heavier are left out."], "structure": {"cell": {"a": 7.717, "c": 4.158}, "sites": [["Sc", "3f", 0.388, 0, 0], ["Sc", "3g", 0.7659, 0, 0.5], ["W", "1a", 0, 0, 0], ["Bi", "2d", "1/3", "2/3", 0.5]], "relaxed_in": "r²SCAN", "starting_structure": "a calculated one from the Alexandria database"}, "values": {"plasma_frequency_eV": 0.98, "rms_fermi_velocity_1e5_m_per_s": 1.72, "resistivity_times_mean_free_path_1e-16_ohm_m2": 95.4, "lowest_plasma_frequency_eV": 0.71, "highest_plasma_frequency_eV": 1.09, "resistivity_times_mean_free_path_along_best_axis_1e-16_ohm_m2": 77.4, "resistivity_times_mean_free_path_along_worst_axis_1e-16_ohm_m2": 178}, "ground_state": {"method": "r²SCAN", "program": "dft", "energy_above_hull_meV_per_atom": 16, "magnetic_order": "none"}, "notes_on_the_results": {"notes": ["The plasma frequency is 1.09 eV in the ab plane and 0.71 along c, with a root mean square of 0.98. On their own k-mesh, these sums have 0.30 states per eV and atom at the Fermi level.", "The resistivity times λ is 77.4 × 10⁻¹⁶ Ω m² in the ab plane and 178 along c, with a harmonic mean of 95.4."]}, "run_times": {"this_property": ["r²SCAN single point with band energies (9 atoms, 250 k-points, bands at 42 k-points): 36 s on 4 vCPUs (AMD EPYC).", "r²SCAN single point with band energies, 4 runs (9 atoms, 250 k-points): from 13 s (bands at 108 k-points) to 25 s (bands at 320 k-points) on 16 vCPUs (AMD EPYC), summing to 73 s.", "BoltzTraP2, band interpolation and Boltzmann transport, 3 runs (9 atoms, 5 bands): from 2 s (108 irreducible k-points) to 3 s (228 irreducible k-points) on 4 vCPUs (AMD EPYC), summing to 8 s.", "Together these used 22 vCPU-minutes."]}}